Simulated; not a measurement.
{"stack_from_the_bottom_up": "C54 TiSi2(001) | 4 atomic planes of Mo2N(001) | C54 TiSi2(001)", "subject": "The electrical resistance and the adhesion of a thin crystalline layer between two conductors, as at the floor of a via in a chip's wiring.", "series": ["Conductors on both sides of 4 atomic planes of Mo2N(001) (what changes is the conductor, and with it the match of the lattices)", "Liners between two crystals of C54 TiSi2(001) (what changes is the liner, which is one sheet, a film of about 1 nm, or a few such films)"], "method": {"structure": "Plane-wave PAW r²SCAN in our DFT code, at 0 K, with a smooth cutoff centred on 510 eV and no spin–orbit coupling. The slab has 306 atoms and 140 Å², with vacuum beyond it and a dipole correction. Its crystals share one plane lattice, at which each bulk was relaxed along the normal. Each lead's outer planes keep that bulk's spacing, and the upper ones move as one block. The rest was relaxed with 8 k-points in the plane and 0.2 eV of Gaussian smearing, without spin.", "search": "The learned potentials PET-MAD-XS and PET-MAD proposed forms, in 360 relaxations and short anneals. Those varied each crystal's translation and twin, and the number of each lead's atoms at its face (by whole formula units), which come from or go to its bulk. 2 of 2 independent searches ended within 0.01 J/m² of PET-MAD's lowest. r²SCAN relaxed 6 forms, and the lowest that kept both leads' crystals whole is given, whose start PET-MAD had put 0.02 J/m² over its own. The faces, their terminations and orientation, and the repeat were chosen, and not searched. The interfaces were kept sharp, so mixing and reaction weren't tried.", "resistance": "Landauer transmission at zero bias between two semi-infinite perfect crystals, from plane-wave PAW DFT in our DFT code, in r²SCAN, PBEsol and LAK (the meta-GGA of Lebeda, Aschebrock and Kümmel), all on one structure. The junction's potential comes from a slab of 537 atoms, with about 15 Å or more of each crystal, k-points that span 38 Å or more, a Gaussian smearing of 0.1 eV and no search for lower electronic states. Each crystal's potential comes from a bulk run of its own. The plane waves fade out smoothly around 510 eV in r²SCAN, 480 eV in PBEsol and 570 eV in LAK. The conductance per area, G, is averaged over the electrons' energies at 300 K, with the atoms at rest, and is summed over 38 inequivalent k-points in r²SCAN, on a fixed mesh of 12×6. With G₁ and G₂ the perfect crystals' ballistic conductances, the specific resistance is 1/G − (1/G₁ + 1/G₂)/2, a formula that takes the arriving electrons' directions to be randomised. 1 fΩ m² is 10⁻¹⁵ Ω m².", "adhesion": "The work of adhesion parts two materials. A bare lead is left with a perfect, pure face, for which any atoms come from or go to its bulk, and a film stays on its other side. The stack has the same layers from both ends, so only its upper side was parted. Each half keeps the stack's plane lattice, and was shaken and relaxed by r²SCAN, with no search for reconstructions. The energies are single points with 16 k-points and 0.15 eV of smearing, extrapolated to none, each with a search for lower electronic states, which tries other magnetic orders in r²SCAN only. PBEsol and RPBE use r²SCAN's structures, scaled evenly to their own mean volume of the two leads."}, "checks_and_errors": {"resistance": "This method missed its lab check. On sharp joins of 27 pairs of elemental metals, the main method differed from the resistances measured in cold, mostly sputtered multilayers by a factor of 1.8 on average, with 16 too high, and several off by over threefold. A magnet counted by a quarter of the sum of its two spins' resistances. Without the 4 pairs that mix most in those samples the mean factor was 1.6. Where two pairs' measurements differ by over 75%, it ordered them rightly 83% of the time. Through a layer of h-BN it was many orders of magnitude under the one measurement, whose transferred sheet may not have been in clean contact. We found no usable measurement for a conducting liner, a residue or a compound's join. As a second code, SIESTA with TBtrans repeated 88 of our smaller junctions in PBEsol, on the same structures and by the same formula. Of those, 53 had a liner or residue, and 81 were drawn at random. It gave no result on 2 more. It hadn't finished 2 more. Our DFT code's whole resistance differed from SIESTA's by a median 1.9%, and by at most 17%.", "adhesion": "Works of adhesion missed our lab check, on 12 similar pairs, nearly all with Cu. Clean cells at 0 K differed from the measurements, most of which were made hot, by 99% of their size on average (10 too high).", "our_tests_of_these_stacks": "In 12 stacks, longer leads with refined k-points moved the resistance by under 4%, but by 9% through graphene. In eight, denser k-points moved the work by under 1%. Relaxing 4 Å more of each lead moved the work by up to 3%, and the resistance by up to 4% in six joins and by 5, 9 and 21% through three crystalline films. In 11 such stacks drawn at random, a search of twice the effort from another seed found a form over 0.01 J/m² lower once, by 0.08 J/m². The match matters more: Mo(001) | TiN(001) | Mo(001) had about three times the resistance and twice the adhesion with Mo[100] along TiN[110], atom for atom, as with their cube axes aligned, at 8:9 cells. ", "limits": "The film has no vacancies or grain boundaries, and its atoms are at rest, so it lacks a real film's own resistivity, and its resistance needn't rise with its thickness. A real liner is often amorphous, off its formula or oxidised. A small repeat has no widely spaced misfit dislocations, and fixes the crystals' orientation and strain."}, "layers_in_r²SCAN": {"lower TiSi2": {"crystal": "C54", "axes_of_its_indices_A": [4.8, 8.2, 8.5], "surface_cells": 7, "principal_strains_in_the_plane_percent": [1.0, 0.7], "strain_along_the_normal_percent": -0.2}, "Mo2N": {"crystal": "fcc metal with ordered N in half of its octahedral holes", "surface_cells": 8, "principal_strains_in_the_plane_percent": [-1.4, -2.0], "height_from_its_lowest_atom_to_its_highest_A": 6.68, "mean_and_largest_distance_of_an_atom_from_its_crystal's_site_A": [0.2, 0.46], "least_angle_between_its_closest_rows_of_metal_or_Si_atoms_and_those_of_the_crystal_below_deg": 14}, "upper TiSi2": {"crystal": "C54", "axes_of_its_indices_A": [4.8, 8.2, 8.5], "surface_cells": 7, "principal_strains_in_the_plane_percent": [1.0, 0.7], "strain_along_the_normal_percent": -0.2, "least_angle_between_its_closest_rows_of_metal_or_Si_atoms_and_those_of_the_crystal_below_deg": 14}, "atoms_added_to_the_lower_and_the_upper_lead's_perfect_face": [0, 0]}, "resistance": {"by_method": {"r²SCAN": {"specific_resistance_fOhm_m2": 4.21, "conductance_per_fOhm_m2": 0.1639, "perfect_crystal's_ballistic_conductance_per_fOhm_m2": 0.53, "percent_of_channels_reflected": 69.1, "change_in_the_resistance_on_every_other_k_point_percent": 1.8}, "PBEsol": {"specific_resistance_fOhm_m2": 4.09, "conductance_per_fOhm_m2": 0.1674, "perfect_crystal's_ballistic_conductance_per_fOhm_m2": 0.532, "percent_of_channels_reflected": 68.5, "change_in_the_resistance_on_every_other_k_point_percent": 0.3}, "LAK": {"specific_resistance_fOhm_m2": 4.26, "conductance_per_fOhm_m2": 0.1632, "perfect_crystal's_ballistic_conductance_per_fOhm_m2": 0.534, "percent_of_channels_reflected": 69.4, "change_in_the_resistance_on_every_other_k_point_percent": 2.4}}, "range_across_methods_as_percent_of_their_mean": 3.9, "what_it_adds_to_a_via_of_10_by_10_nm_in_r²SCAN_ohm": 42.1}, "adhesion": {"Mo2N | upper TiSi2": {"work_of_adhesion_J_m2": {"r²SCAN": 3.08, "PBEsol": 3.34, "RPBE": 2.52}, "work_functions_of_the_parted_faces_in_r²SCAN_eV": {"lower half": 3.58, "upper half": 3.67}}}, "with_copper_for_comparison": {"Cu(111) | 4 atomic planes of Mo2N(001) | Cu(111)": {"specific_resistance_fOhm_m2": {"r²SCAN": 2.49, "PBEsol": 2.43, "LAK": 2.53}, "work_of_adhesion_J_m2": {"r²SCAN": 2.37, "PBEsol": 2.6, "RPBE": 1.74}}}, "bonds_and_charges_in_r²SCAN": {"lower TiSi2 | Mo2N": {"spacing_of_the_two_first_layers_A": 2.2, "their_ranges_of_heights_A": [0.35, 0.67], "pairs_of_the_two_materials": {"Si-N": {"shortest_A": 2.94}, "Si-Mo": {"shortest_A": 2.42, "within_3.07_A": {"per_nm2": 20.0, "mean_A": 2.64}}, "Ti-N": {"shortest_A": 2.15, "within_2.59_A": {"per_nm2": 4.3, "mean_A": 2.23}}, "Ti-Mo": {"shortest_A": 2.63, "within_3.48_A": {"per_nm2": 15.7, "mean_A": 2.95}}}, "atoms_at_the_interface": {"lower TiSi2": {"Si": {"atoms": 14, "mean_bader_charge_e": -0.57}, "Ti": {"atoms": 7, "mean_bader_charge_e": 1.28}}, "Mo2N": {"Mo": {"atoms": 16, "mean_bader_charge_e": 0.7}, "N": {"atoms": 8, "mean_bader_charge_e": -1.56}}}}, "Mo2N | upper TiSi2": {"spacing_of_the_two_first_layers_A": 2.2, "their_ranges_of_heights_A": [0.67, 0.35], "pairs_of_the_two_materials": {"N-Si": {"shortest_A": 2.94}, "N-Ti": {"shortest_A": 2.15, "within_2.59_A": {"per_nm2": 4.3, "mean_A": 2.23}}, "Mo-Si": {"shortest_A": 2.42, "within_3.07_A": {"per_nm2": 20.0, "mean_A": 2.64}}, "Mo-Ti": {"shortest_A": 2.63, "within_3.48_A": {"per_nm2": 15.7, "mean_A": 2.95}}}, "atoms_at_the_interface": {"Mo2N": {"Mo": {"atoms": 16, "mean_bader_charge_e": 0.7}, "N": {"atoms": 8, "mean_bader_charge_e": -1.56}}, "upper TiSi2": {"Ti": {"atoms": 7, "mean_bader_charge_e": 1.28}, "Si": {"atoms": 14, "mean_bader_charge_e": -0.57}}}}, "the leads' deeper relaxed planes": {"lower TiSi2": {"Si": {"atoms": 28, "mean_bader_charge_e": -0.62}, "Ti": {"atoms": 14, "mean_bader_charge_e": 1.25}}, "upper TiSi2": {"Ti": {"atoms": 14, "mean_bader_charge_e": 1.25}, "Si": {"atoms": 28, "mean_bader_charge_e": -0.62}}}, "net_bader_charge_e_per_nm2": {"lower TiSi2": 0.9, "Mo2N": -1.8, "upper TiSi2": 0.9}}, "notes": ["r²SCAN found moments of up to 0.4 μB in the upper half, counting the slab's far faces. The other methods' single points lost them, so those moments may be an artefact of r²SCAN."], "structure": {"about": "The relaxed slab. Its first 42 atoms and its next 42 are perfect crystal, which the lower and the upper lead continue.", "cell_A": [[8.3463, 0.0, 0.0], [-4.1159, 16.7735, 0.0], [0.0, 0.0, 41.0]], "atoms_A": [["Si", 1.465, 16.745, 8.627], ["Si", 1.416, 2.368, 8.627], ["Si", 5.598, 4.764, 8.627], ["Si", 1.433, 7.16, 8.627], ["Si", 5.614, 9.556, 8.627], ["Si", 1.449, 11.953, 8.627], ["Si", -2.716, 14.349, 8.627], ["Si", 2.765, 0.029, 8.627], ["Si", 6.946, 2.425, 8.627], ["Si", 2.781, 4.821, 8.627], ["Si", -1.384, 7.217, 8.627], ["Si", 2.798, 9.613, 8.627], ["Si", -1.367, 12.01, 8.627], ["Si", 2.814, 14.406, 8.627], ["Ti", 4.181, 2.396, 8.628], ["Ti", 0.016, 4.792, 8.628], ["Ti", 4.198, 7.189, 8.628], ["Ti", 0.033, 9.585, 8.628], ["Ti", 4.214, 11.981, 8.628], ["Ti", 0.049, 14.377, 8.628], ["Ti", 0.0, 0.0, 8.628], ["Si", 0.732, 15.604, 6.501], ["Si", 0.683, 1.227, 6.501], ["Si", 4.864, 3.623, 6.501], ["Si", 0.699, 6.019, 6.501], ["Si", 4.88, 8.415, 6.501], ["Si", 0.715, 10.811, 6.501], ["Si", 4.897, 13.208, 6.501], ["Si", 3.499, 1.17, 6.501], ["Si", -0.666, 3.566, 6.501], ["Si", 3.515, 5.962, 6.501], ["Si", -0.65, 8.358, 6.501], ["Si", 3.531, 10.754, 6.501], ["Si", -0.634, 13.151, 6.501], ["Si", 3.548, 15.547, 6.501], ["Ti", 6.264, 1.198, 6.5], ["Ti", 2.099, 3.594, 6.5], ["Ti", 6.28, 5.991, 6.5], ["Ti", 2.115, 8.387, 6.5], ["Ti", -2.05, 10.783, 6.5], ["Ti", 2.132, 13.179, 6.5], ["Ti", -2.033, 15.575, 6.5], ["Ti", 2.132, 13.149, 32.058], ["Ti", -2.05, 10.753, 32.058], ["Ti", 2.115, 8.356, 32.058], ["Ti", 6.28, 5.96, 32.058], ["Ti", 2.099, 3.564, 32.058], ["Ti", 6.264, 1.168, 32.058], ["Ti", -2.033, 15.545, 32.058], ["Si", 4.897, 13.177, 32.059], ["Si", 0.715, 10.781, 32.059], ["Si", 4.88, 8.385, 32.059], ["Si", 0.699, 5.989, 32.059], ["Si", 4.864, 3.592, 32.059], ["Si", 0.683, 1.196, 32.059], ["Si", 0.732, 15.574, 32.059], ["Si", 3.548, 15.517, 32.059], ["Si", -0.634, 13.12, 32.059], ["Si", 3.531, 10.724, 32.059], ["Si", -0.65, 8.328, 32.059], ["Si", 3.515, 5.932, 32.059], ["Si", -0.666, 3.535, 32.059], ["Si", 3.499, 1.139, 32.059], ["Ti", 4.214, 11.951, 34.186], ["Ti", 0.033, 9.555, 34.186], ["Ti", 4.198, 7.158, 34.186], ["Ti", 0.016, 4.762, 34.186], ["Ti", 4.181, 2.366, 34.186], ["Ti", -4.116, 16.743, 34.186], ["Ti", 0.049, 14.347, 34.186], ["Si", -2.716, 14.318, 34.185], ["Si", 1.449, 11.922, 34.185], ["Si", 5.614, 9.526, 34.185], ["Si", 1.433, 7.13, 34.185], ["Si", 5.598, 4.734, 34.185], ["Si", 1.416, 2.337, 34.185], ["Si", 1.465, 16.715, 34.185], ["Si", 2.814, 14.375, 34.185], ["Si", -1.367, 11.979, 34.185], ["Si", 2.798, 9.583, 34.185], ["Si", -1.384, 7.187, 34.185], ["Si", 2.781, 4.791, 34.185], ["Si", 6.946, 2.394, 34.185], ["Si", 2.765, -0.002, 34.185], ["Si", 5.031, 13.412, 14.981], ["Si", 0.689, 15.453, 15.07], ["Si", 0.734, 1.398, 14.953], ["Si", 4.875, 3.382, 14.97], ["Si", 0.651, 6.093, 15.059], ["Si", 4.93, 8.205, 14.972], ["Si", 0.519, 10.813, 15.294], ["Si", 3.584, 15.447, 15.05], ["Si", 3.501, 1.388, 14.977], ["Si", -0.7, 3.375, 14.946], ["Si", 3.599, 6.084, 15.067], ["Si", -0.777, 8.131, 14.984], ["Si", 3.639, 10.734, 15.223], ["Si", -0.679, 13.367, 14.99], ["Ti", -2.01, 15.841, 15.031], ["Ti", 6.268, 1.013, 15.066], ["Ti", 2.111, 3.771, 15.077], ["Ti", 6.269, 5.7, 15.023], ["Ti", 2.121, 8.419, 15.182], ["Ti", -2.115, 10.769, 15.018], ["Ti", 2.134, 13.108, 15.173], ["Si", -0.593, 15.525, 12.871], ["Si", 7.67, 1.158, 12.865], ["Si", 3.518, 3.543, 12.871], ["Si", -0.658, 5.945, 12.87], ["Si", 3.52, 8.332, 12.938], ["Si", -0.621, 10.734, 12.94], ["Si", 3.549, 13.137, 12.944], ["Si", -3.436, 15.609, 12.874], ["Si", 4.85, 1.239, 12.871], ["Si", 0.707, 3.62, 12.868], ["Si", 4.85, 6.029, 12.867], ["Si", 0.69, 8.427, 12.948], ["Si", 4.855, 10.814, 12.91], ["Si", 0.72, 13.223, 12.943], ["Ti", 2.116, 1.15, 12.849], ["Ti", 6.258, 3.628, 12.848], ["Ti", 2.116, 5.952, 12.907], ["Ti", 6.272, 8.392, 12.86], ["Ti", 2.103, 10.779, 13.046], ["Ti", -2.022, 13.164, 12.861], ["Ti", 2.135, 15.605, 12.9], ["Si", -1.361, 14.411, 10.759], ["Si", 6.937, 0.032, 10.752], ["Si", 2.766, 2.43, 10.752], ["Si", 6.96, 4.841, 10.741], ["Si", 2.774, 7.231, 10.779], ["Si", -1.368, 9.638, 10.768], ["Si", 2.788, 12.004, 10.81], ["Si", -2.713, 16.717, 10.741], ["Si", 5.598, 2.356, 10.751], ["Si", 1.427, 4.753, 10.754], ["Si", 5.61, 7.149, 10.755], ["Si", 1.459, 9.55, 10.808], ["Si", -2.731, 11.924, 10.766], ["Si", 1.469, 14.324, 10.778], ["Ti", 4.174, -0.004, 10.742], ["Ti", 0.01, 2.393, 10.761], ["Ti", 4.189, 4.789, 10.743], ["Ti", 0.032, 7.198, 10.78], ["Ti", 4.203, 9.575, 10.78], ["Ti", 0.04, 11.978, 10.786], ["Ti", 4.214, 14.36, 10.782], ["Mo", 2.071, 2.172, 17.218], ["Mo", 6.314, 2.581, 17.206], ["Mo", -2.162, 14.709, 17.407], ["Mo", 2.18, 14.959, 17.29], ["Mo", -1.895, 10.754, 17.672], ["Mo", 2.102, 10.756, 17.361], ["Mo", 6.385, 6.802, 17.412], ["Mo", 2.124, 6.529, 17.255], ["N", 2.096, 0.023, 17.182], ["N", 6.274, 0.411, 17.167], ["N", -2.05, 12.734, 17.548], ["N", 2.183, 12.882, 17.315], ["N", -2.056, 8.777, 17.553], ["N", 2.132, 8.623, 17.322], ["N", 6.295, 4.711, 17.19], ["N", 2.113, 4.322, 17.175], ["Mo", 0.006, 0.176, 17.0], ["Mo", 4.184, 0.159, 17.066], ["Mo", 4.256, 12.545, 17.109], ["Mo", 0.041, 12.697, 17.251], ["Mo", 4.237, 8.905, 17.213], ["Mo", 0.034, 8.848, 17.174], ["Mo", 4.215, 4.589, 17.072], ["Mo", 0.03, 4.576, 17.008], ["Mo", 0.028, 2.363, 19.02], ["Mo", 4.192, 2.365, 18.917], ["Mo", 4.24, 14.944, 19.156], ["Mo", 0.054, 14.89, 19.067], ["Mo", 4.231, 10.753, 19.284], ["Mo", 0.09, 10.754, 19.335], ["Mo", 4.234, 6.618, 19.071], ["Mo", 0.034, 6.578, 19.13], ["N", 6.283, 2.354, 19.278], ["N", 2.108, 2.368, 19.301], ["N", 2.144, 14.923, 19.422], ["N", -2.01, 14.938, 19.519], ["N", 2.159, 10.751, 19.505], ["N", -2.048, 10.748, 19.727], ["N", 2.131, 6.58, 19.38], ["N", 6.298, 6.561, 19.523], ["Mo", 6.304, 0.244, 19.261], ["Mo", 2.079, 0.225, 19.287], ["Mo", 2.163, 12.845, 19.46], ["Mo", -2.034, 12.832, 19.605], ["Mo", 2.118, 8.659, 19.47], ["Mo", -2.034, 8.668, 19.606], ["Mo", 2.092, 4.474, 19.271], ["Mo", 6.316, 4.502, 19.297], ["Mo", 0.004, 0.271, 21.219], ["Mo", 4.197, 0.28, 21.076], ["Mo", 4.208, 12.866, 21.415], ["Mo", 0.084, 12.891, 21.391], ["Mo", 4.192, 8.615, 21.4], ["Mo", 0.075, 8.634, 21.424], ["Mo", 4.196, 4.445, 21.085], ["Mo", 0.049, 4.458, 21.228], ["N", 4.244, 14.967, 21.291], ["N", 0.067, 14.949, 21.166], ["N", 4.222, 10.758, 21.385], ["N", 0.05, 10.742, 21.408], ["N", 4.223, 6.552, 21.166], ["N", 0.026, 6.537, 21.267], ["N", 4.182, 2.361, 20.959], ["N", 0.045, 2.364, 21.176], ["Mo", 2.15, 14.955, 21.559], ["Mo", -2.0, 14.995, 21.614], ["Mo", 2.143, 10.74, 21.663], ["Mo", -2.041, 10.742, 21.769], ["Mo", 2.123, 6.55, 21.518], ["Mo", 6.283, 6.493, 21.621], ["Mo", 2.116, 2.359, 21.401], ["Mo", 6.322, 2.36, 21.35], ["Mo", 6.263, 0.452, 23.517], ["Mo", 2.123, 0.514, 23.478], ["Mo", 2.148, 12.947, 23.68], ["Mo", -2.022, 12.959, 23.616], ["Mo", 2.12, 8.548, 23.684], ["Mo", -2.047, 8.528, 23.619], ["Mo", 2.14, 4.141, 23.582], ["Mo", 6.272, 4.306, 23.434], ["N", 4.175, 0.383, 23.127], ["N", 0.016, 0.228, 23.365], ["N", 0.064, 13.086, 23.497], ["N", 4.227, 12.699, 23.512], ["N", 0.042, 8.786, 23.518], ["N", 4.211, 8.395, 23.505], ["N", 0.071, 4.485, 23.374], ["N", 4.181, 4.34, 23.143], ["Mo", 0.147, 15.179, 23.282], ["Mo", 4.238, 14.913, 23.417], ["Mo", 0.082, 10.955, 23.48], ["Mo", 4.185, 10.54, 23.467], ["Mo", 0.067, 6.562, 23.398], ["Mo", 4.053, 6.312, 23.273], ["Mo", -0.017, 2.36, 23.319], ["Mo", 4.341, 2.362, 23.015], ["Ti", 0.037, 9.377, 25.619], ["Ti", 4.222, 7.43, 25.657], ["Ti", 0.02, 4.701, 25.514], ["Ti", 4.114, 2.351, 25.669], ["Ti", 0.006, 0.014, 25.507], ["Ti", 0.038, 14.06, 25.66], ["Ti", 4.226, 12.129, 25.611], ["Si", 1.418, 11.738, 25.739], ["Si", 5.615, 9.75, 25.711], ["Si", 1.474, 7.039, 25.633], ["Si", 5.555, 4.951, 25.702], ["Si", 1.523, 2.326, 25.464], ["Si", 1.335, 16.489, 25.699], ["Si", -2.642, 14.448, 25.62], ["Si", -1.359, 11.745, 25.714], ["Si", 2.851, 9.76, 25.736], ["Si", -1.429, 7.044, 25.614], ["Si", 2.917, 5.0, 25.709], ["Si", 6.747, 2.405, 25.389], ["Si", -1.299, 16.561, 25.709], ["Si", 2.777, 14.458, 25.628], ["Ti", 0.026, 11.988, 27.837], ["Ti", 4.231, 9.509, 27.838], ["Ti", 0.021, 7.191, 27.785], ["Ti", 4.21, 4.751, 27.826], ["Ti", -0.013, 2.365, 27.64], ["Ti", 0.041, 16.751, 27.826], ["Ti", 4.231, 14.311, 27.782], ["Si", 2.822, 11.98, 27.819], ["Si", -1.38, 9.598, 27.815], ["Si", 2.796, 7.195, 27.812], ["Si", 6.953, 4.808, 27.745], ["Si", 2.739, 2.4, 27.776], ["Si", 6.92, 0.014, 27.739], ["Si", -1.382, 14.39, 27.817], ["Si", 1.458, 14.305, 27.815], ["Si", -2.713, 11.902, 27.815], ["Si", 1.438, 9.519, 27.82], ["Si", 5.639, 7.111, 27.816], ["Si", 1.434, 4.723, 27.743], ["Si", 5.61, 2.32, 27.746], ["Si", -2.71, 16.691, 27.749], ["Ti", 2.125, 10.752, 29.925], ["Ti", -2.057, 8.355, 29.944], ["Ti", 2.1, 5.946, 29.905], ["Ti", 6.271, 3.563, 29.901], ["Ti", 2.088, 1.16, 29.907], ["Ti", 2.147, 15.557, 29.906], ["Ti", -2.042, 13.148, 29.943], ["Si", 3.542, 13.112, 29.933], ["Si", -0.633, 10.715, 29.935], ["Si", 3.518, 8.302, 29.946], ["Si", -0.646, 5.91, 29.908], ["Si", 3.5, 3.509, 29.92], ["Si", 7.69, 1.135, 29.878], ["Si", -0.621, 15.507, 29.931], ["Si", 0.729, 13.201, 29.945], ["Si", 4.882, 10.788, 29.934], ["Si", 0.707, 8.391, 29.933], ["Si", 4.87, 5.997, 29.928], ["Si", 0.673, 3.589, 29.876], ["Si", 4.863, 1.223, 29.918], ["Si", -3.456, 15.591, 29.908]]}, "run_times": ["r²SCAN relaxation of a bulk crystal, in our DFT code, 2 runs (6 atoms): 15 to 27 s each on 8 vCPUs (AMD EPYC).", "r²SCAN relaxation of the bulk crystals on their common plane lattice, in our DFT code (6 atoms): 107 s on 16 vCPUs (AMD EPYC).", "search for the stack's forms with the learned potentials PET-MAD-XS and PET-MAD, 2 runs (306 atoms): 1,500 to 1,527 s each on 32 vCPUs (Intel Xeon).", "r²SCAN relaxation of the stack, in our DFT code, 6 runs (303 to 306 atoms): 46 to 121 s each on one H100.", "r²SCAN single point of a strained bulk crystal, in our DFT code (6 atoms): 109 s on 16 vCPUs (AMD EPYC 9755).", "r²SCAN single point, in our DFT code, 3 runs (105 to 306 atoms): 122 to 229 s each on one H100.", "r²SCAN relaxation of one of the parted halves, in our DFT code (201 atoms): 65 s on one H100.", "PBEsol relaxation of a bulk crystal, in our DFT code (6 atoms): 28 s on 16 vCPUs (AMD EPYC).", "PBEsol single point, in our DFT code, 3 runs (105 to 306 atoms): 29 to 100 s each on one H100.", "RPBE relaxation of a bulk crystal, in our DFT code (6 atoms): 38 s on 16 vCPUs (AMD EPYC).", "RPBE single point, in our DFT code, 3 runs (105 to 306 atoms): 34 to 93 s each on one H100.", "r²SCAN relaxation of one of the parted halves, in our DFT code (105 atoms): 213 s on 16 vCPUs (AMD EPYC).", "r²SCAN single point, in our DFT code, in which at least one calculation stopped for want of memory: 556 s on 16 vCPUs (Intel Xeon).", "r²SCAN transmission in our DFT code (537 atoms): 675 s on one H100.", "PBEsol transmission in our DFT code (537 atoms): 607 s on one H100.", "LAK transmission in our DFT code (537 atoms): 890 s on one H100."]}